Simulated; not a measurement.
{"formula": "Y5NiIr4", "space_group": "P4/mmm", "property": "optical response and colour of a metal", "method": {"name": "r²SCAN", "program": "dft", "known_error": "In our tests on 21 metals, its reflectance near 633 nm missed the measured one by 4 percentage points in the median, but by 19 to 28 in copper, TiN and AuAl₂, and in an earlier test by 38 in VN."}, "notes": ["The spectrum is that of independent particles, without local fields or spin–orbit coupling. The free electrons' damping isn't calculated, but taken as 0.1 eV. The transitions between bands are smeared by 0.1 eV, and their lifetimes, which would smooth peaks and dips, are left out.", "A reflectance is a flat surface's at normal incidence, and the colour is that of its mirror reflection in daylight. They and ε are means over polarisations. The film is free-standing and has that mean ε, and the sunlight is AM1.5G. The sphere is far smaller than the wavelength, and a value for a range is a mean over photon energy. The dip is the lowest clear local minimum from 390 to 750 nm, and its place is only rough.", "The lowest plasmon is taken as the first energy at which ε₁ rises through zero with an ε₂ under 2, or under 5 if that zero is sharp. The strongest peak of energy loss can lie far higher. Over 8 eV ε₁ often grazes zero, so the plasmon can be many eV wide, and another zero could have counted. Its energy hasn't been tested against measurement."], "values": {"unscreened_plasma_energy_of_free_electrons_eV": 4.62, "least_unscreened_plasma_energy_over_polarisations_eV": 4.1, "polarisation_of_plasmon_and_onset": "along c", "lowest_plasmon_eV": 10.93, "interband_onset_eV": null, "reflectance_percent": {"450 nm": 32, "550 nm": 48, "633 nm": 61, "650 nm": 63}, "permittivity_at_633_nm": {"ε1": -7.2, "ε2": 10}, "dip_in_reflectance": {"wavelength_nm": 450, "reflectance_percent": 32}, "interband_ε2": {"0.5 eV": 98, "0.75 eV": 65, "1 eV": 36, "1.25 eV": 23, "1.5 eV": 17, "2 eV": 9.6, "3 eV": 10, "5 eV": 12}, "plasmonic_quality_−ε1/ε2_at_633_nm": 0.7, "colour_CIELAB": {"L*": 75, "a*": 7, "b*": 18, "C*": 20}, "sunlight_absorbed_by_an_opaque_piece_percent": 38, "daylight_through_a_10_nm_film_percent": 45, "width_of_hyperbolic_range_eV": 0.0, "absorption_of_a_small_sphere_in_water_um2_per_um3": {"400 to 700 nm": 24, "700 to 1350 nm": 5.0}, "mean_interband_ε2_from_800_to_2500_nm": 45}, "structure": {"cell": {"a": 3.363, "c": 17.495}, "sites": [["Y", "1a", 0, 0, 0], ["Y", "2g", 0, 0, 0.2008], ["Y", "2g", 0, 0, 0.4012], ["Ni", "1d", 0.5, 0.5, 0.5], ["Ir", "2h", 0.5, 0.5, 0.1008], ["Ir", "2h", 0.5, 0.5, 0.303]], "relaxed_in": "r²SCAN", "starting_structure": "a calculated one from the Alexandria database"}, "ground_state": {"method": "r²SCAN", "program": "dft", "energy_above_hull_meV_per_atom": 45, "magnetic_order": "none"}, "notes_on_the_results": {"notes": ["The free electrons' plasma energy is 4.62 eV (4.1 across c and 5.5 along c). The plasmon is given for light polarised along c, where the crystal conducts best. That polarisation's ε₁ first rises through zero at 2.55 eV, but with an ε₂ of 6.4 that is too damped to count as a plasmon. The lowest zero that is sharp, or has little loss, is the plasmon at 10.93 eV.", "Up to 8 eV, the mean ε₂ of the transitions between bands has a local peak of 13 at 4.7 eV. For light polarised along c, the ε₂ of the transitions between bands is already over 1 at 0.3 eV, the lowest energy that is looked at, so no onset is given. A clear window, in which it stays under 1 just above the plasmon, is looked for only where the plasmon lies under 5 eV.", "At 633 nm, depending on the polarisation, it reflects 62% across c and 60% along c, a contrast of 3 points by the unrounded values.", "Between 0.5 and 5 eV, a small sphere of it in water absorbs with its most prominent peak at 2.37 eV, where its cross-section for each volume is 32 μm² per μm³ and ε is −3.1 + 7.0i for the polarisation that absorbs most. By 5 eV that cross-section has risen further, to 44. The sphere's plasmon needs ε₁ near −3.5 and a small ε₂.", "From 4.76 eV to 4.91 eV, ε₁ is negative for one polarisation and positive for another, and that is the widest of several such stretches. But to count as hyperbolic it has to be larger in size than ε₂ in both, and no such range is 0.05 eV wide. Within that stretch it comes nearest at 4.79 eV, where ε is −0.59 + 13i across c and 0.49 + 13i along c."]}, "run_times": {"this_property": ["r²SCAN single point with independent-particle optics (10 atoms, 324 k-points, 162-point k-mesh for the optics, 180 bands, k·p interpolation between the k-points): 1.9 min on 4 vCPUs (AMD EPYC)."]}}